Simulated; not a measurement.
{"formula": "Nb5Mo4Cu", "space_group": "P4/mmm", "property": "orbital make-up of the electronic states", "method": {"name": "r²SCAN, with Löwdin's projections of the states", "program": "our DFT code", "known_error": "In our tests on 61 crystals, our DFT code and VASP agreed within 0.05 eV on a centre and 1 point on a share nine times in ten, but another choice of orbitals often changes a share by 10 to 60% of itself, and typically moves a centre by 0.1 eV, or by 0.3 for an early metal's d and 0.7 for a metal's p."}, "notes": ["Our DFT code projects the states on free atoms' orbitals, made orthogonal by Löwdin's method, and our own script averages over energy, so counts and shares are approximate.", "A shell's centre is the mean energy of the middle 80% of its filled states, over all its element's atoms, and its marks are the means around their 10% and 90% points. Its count includes its share of the bonds, so a formally empty shell has one too.", "Energies are from the Fermi level, and states are counted down to −12 eV, or −17 for Nb 4d and Mo 4d. A shell may have gaps between its marks, so its centre is a mean and needn't be a level. Weight in a distant band can pull a mark far out, and the centre too.", "Densities of states are of both spins, and are converged to about 5%, except beside narrow peaks and in dips. Those at the Fermi level are averaged over about 0.1 eV, so beside a steep edge they take in its tail.", "The rest of the states lies in shells that aren't named, such as most elements' outer s, or in no orbital, as between the atoms. Most metals' empty p shells aren't projected on, so their neighbours' counts and shares take in part of that weight."], "values": {"filled_shells": {"Nb 4d": {"electrons_per_atom": 4.2, "centre_eV": -2.16, "lower_mark_eV": -4.0, "upper_mark_eV": -0.5}, "Mo 4d": {"electrons_per_atom": 5.3, "centre_eV": -2.05, "lower_mark_eV": -3.8, "upper_mark_eV": -0.6}, "Cu 3d": {"electrons_per_atom": 9.6, "centre_eV": -3.42, "lower_mark_eV": -4.2, "upper_mark_eV": -2.0}}, "states_at_the_fermi_level_per_eV_per_atom": 0.75, "mean_states_per_eV_per_atom_in_ranges_from_the_fermi_level": {"−1.5 to 0 eV": 1.15, "−0.3 to 0 eV": 0.85, "0 to 0.3 eV": 0.64, "0 to 1.5 eV": 0.56}, "shares_at_the_fermi_level_percent": {"Nb 4d": 45, "Mo 4d": 35, "Cu 3d": 4, "the rest": 17}, "states_at_the_fermi_level_per_eV_per_atom_of_its_element": {"Nb 4d": 0.67, "Mo 4d": 0.65, "Cu 3d": 0.29}}, "structure": {"cell": {"a": 3.235, "c": 15.624}, "sites": [["Nb", "1a", 0, 0, 0], ["Nb", "2g", 0, 0, 0.2054], ["Nb", "2g", 0, 0, 0.4055], ["Mo", "2h", 0.5, 0.5, 0.1023], ["Mo", "2h", 0.5, 0.5, 0.3084], ["Cu", "1d", 0.5, 0.5, 0.5]], "relaxed_in": "r²SCAN", "starting_structure": "a calculated one from the Alexandria database"}, "ground_state": {"method": "r²SCAN", "program": "our DFT code", "energy_above_hull_meV_per_atom": 50, "magnetic_order": "none"}, "notes_on_the_results": {"notes": ["Within 1.5 eV of the Fermi level the density of states, per eV and atom and averaged over about 0.1 eV, is highest (1.37) at −0.95 eV. Within 1.5 eV of the Fermi level it is lowest (0.32) at +0.60 eV."]}, "run_times": {"this_property": ["Our DFT code, r²SCAN single point with density of states (10 atoms, 363 k-points, 2,000-point k-mesh for the density of states): 14 s on 16 vCPUs (AMD EPYC)."]}}